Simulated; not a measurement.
{"material": "amorphous La₂O₃", "defect": "Si in place of La", "method": "These results are calculated by density functional theory, in the hybrid HSE06 unless a key names another functional. The film is modelled by 6 periodic cells, with no surface, which were chosen from 9 for a low energy and a wide gap. First the learned potential PET-MAD-S 1.6 quenched them from the melt at about 400 K/ps, with springs to keep hot anions from pairing. r²SCAN then aged each by keeping whichever of over 100 local disturbances lowered it, and r²SCAN+rVV10 relaxed it to zero stress. Plain r²SCAN then relaxed its atoms once more. Each site is a random La atom of a cell. The film only relaxes about the defect, and isn't melted or annealed with it, so an impurity that was there during growth may be bonded otherwise. Our plane-wave PAW DFT code relaxed each charge at fixed volume and spin, first in r²SCAN (500 eV) from distorted starts and from the neighbouring charges' structures, and then in HSE06 (450 eV) from the best of those, at Γ. Spin–orbit coupling and zero-point motion are left out. Charged cells have Kumagai and Oba's correction, and vertical levels that of Gake et al., both in our own code, with the film's dielectric constants from perturbation theory in r²SCAN, at Γ in one to three of its cells.", "known_error": "In our tests, mostly on vacancies, H and main-group guests in oxides and nitrides, a site's thermodynamic level in HSE06 moved by 0.05 eV in VASP at the same structures (root mean square), by 0.2 in a cell four times as large, and by 0.2 with 60% more starts, which moved a mean of six sites by 0.1. Most hardly moved, and a few by 1 eV or more. Those starts moved HSE06's vertical levels by 0.4 eV, and formation energies in both HSE06 and r²SCAN by 0.2, apart from two sites in Si₃N₄. Where we compared them, HSE06's gaps of such cells lay from about 1.5 eV under measured ones (SiO₂ and AlN) to about 1 over (Nb₂O₅), so whether a level near an edge is in a real film's gap isn't settled.", "check_against_measurements": "In HSE06, eleven vertical levels in amorphous oxides were 0.9 eV from measured absorption, photoemission and detrapping energies (root mean square), which misses our bar of 0.6, though an absorption also has the attraction that these leave out. The error in a change was 1.2 eV, against 2.1 for predicting none. HSE06's thermodynamic levels in two silicate glasses failed against redox potentials in melts: under 80% of pairs were in order, and changes were worse than predicting none. A melt compensates each charge and these cells don't, and the errors follow the defect's charge, by about 1 eV for each unit.", "definitions": "A level is the Fermi level at which two relaxed charges are equal in energy, whatever barrier lies between them. A vertical level keeps the atoms of its first charge, and has no attraction between electron and hole. Each method's edges are its own highest filled and lowest empty levels of the same cell with nothing added. They can be tail states, and they and the film's own traps can lie on the miscoordinated atoms that a fast quench leaves. U is the level at which a charge gains an electron less that at which it loses one. It is given only at sites where every carrier is on or beside the defect, and the spin on the Si changes in both steps with no bond between anions made or broken, so its mean needn't be the difference of the mean levels. A carrier counts as spread if under about half of it lies in a sphere of 15 atoms' volume. So small a cell can't hold a shallow, hydrogen-like state. A state with no unpaired electron is spin-restricted. Each method has its own state of each charge, which is the lowest that it found, except that one with a spread carrier has to be 0.7 eV lower to count, and one with a carrier trapped elsewhere 0.5 eV. Charges that weren't tried can be lower, as the film itself can trap further carriers. A bond is any contact within 0.45 Å of the covalent radii's sum that no third atom bridges at over 80°. Formation energies have the Fermi level at the method's own valence edge, and exchange atoms with Si and double hcp La. They leave out what the glass itself gained, where undoing the defect shows a gain. If the Si held all the change, its formal valence would be the charge plus 3. An atom's spin or share is that in its Voronoi cell.", "charges_tried": ["+1", "0", "−1"], "site": "2 of 6", "place_angstrom": [1.89, 8.21, 2.51], "bonds_of_the_La_that_was_there_in_r2scan": "O at 2.34, O at 2.35, O at 2.37, O at 2.38, O at 2.54, O at 3.03 Å", "the_host_cells_atoms_by_number_of_bonds_in_r2scan": {"La": {"5": 3, "6": 22, "7": 17}, "O": {"3": 2, "4": 45, "5": 16}}, "structure_before_relaxing_made_from_the_r2scan_host": {"lattice_angstrom": [[12.335, 0.01, 0.877], [-0.002, 11.913, -0.196], [0.878, -0.191, 12.396]], "positions_angstrom": {"La1": [11.72, 5.11, 2.46], "La2": [-0.55, 11.29, 6.89], "La3": [0.9, 1.71, 1.1], "La4": [11.91, 8.24, 10.0], "La5": [2.47, 1.95, 6.88], "La6": [9.35, 4.81, 5.57], "La7": [5.28, 7.83, 4.28], "La8": [2.35, 6.82, 10.93], "La9": [5.73, 7.85, 12.79], "La10": [8.53, 6.84, 8.87], "La11": [2.26, 8.27, 6.53], "La12": [7.99, 1.18, 5.45], "La13": [11.58, 1.24, 11.37], "La14": [8.39, 9.95, 6.96], "La15": [6.01, 4.24, 5.28], "La16": [12.45, 4.73, 8.74], "La17": [10.78, 10.87, 4.15], "La18": [6.68, 4.96, 1.93], "La19": [8.9, 7.6, 3.57], "La20": [12.09, 2.6, 5.4], "La21": [7.6, 1.67, 12.26], "La22": [9.28, 2.29, 2.24], "La23": [8.81, 10.61, 10.52], "La24": [4.78, 1.64, 3.23], "La25": [5.71, 0.94, 9.25], "La26": [4.99, 11.0, 5.89], "La27": [4.18, 5.23, 8.03], "La28": [11.47, 10.15, 0.89], "La29": [1.86, 11.37, 3.78], "La30": [7.36, 10.86, 2.18], "La31": [6.46, 4.61, 10.71], "La32": [4.02, 11.33, 0.02], "La33": [5.31, 8.68, 8.92], "La34": [8.42, 8.11, 0.33], "La35": [2.36, 10.85, 9.66], "La36": [3.16, 4.82, 1.18], "La37": [2.68, 2.66, 10.33], "La38": [10.42, 4.86, 11.69], "La39": [9.26, 2.66, 8.71], "La40": [11.43, 7.8, 6.16], "La41": [2.6, 4.99, 4.57], "O42": [13.7, 0.99, 9.83], "O43": [10.68, 9.62, 11.58], "O44": [9.04, 0.3, 3.48], "O45": [5.75, 0.48, 1.49], "O46": [4.12, 3.51, 6.28], "O47": [9.9, 0.02, 6.37], "O48": [3.83, 12.54, 10.68], "O49": [4.22, 10.81, 8.15], "O50": [10.41, 9.34, 8.23], "O51": [6.82, 8.51, 2.63], "O52": [7.16, 2.91, 3.63], "O53": [9.44, 6.22, 1.58], "O54": [1.07, 9.84, 7.94], "O55": [4.53, 5.93, 11.65], "O56": [6.68, -0.18, 10.95], "O57": [13.6, 3.72, 6.82], "O58": [6.92, 11.98, 7.09], "O59": [12.28, 0.83, 3.84], "O60": [8.77, 4.7, 9.81], "O61": [4.46, 9.42, 14.0], "O62": [2.85, 0.79, 2.04], "O63": [1.49, 7.08, 4.57], "O64": [8.97, 3.46, 13.06], "O65": [13.6, 8.9, 11.7], "O66": [9.36, 6.72, 6.78], "O67": [0.82, 0.82, 5.74], "O68": [2.44, 3.52, 12.39], "O69": [7.61, 9.08, 9.07], "O70": [3.99, 6.8, 2.36], "O71": [4.2, 6.32, 5.82], "O72": [7.81, 3.28, 6.62], "O73": [9.55, 9.46, 2.18], "O74": [2.21, 4.11, 8.59], "O75": [9.97, 7.04, 10.69], "O76": [10.15, 0.45, 9.63], "O77": [0.04, 12.14, -0.8], "O78": [4.74, 3.26, 9.47], "O79": [6.17, 6.3, 8.95], "O80": [8.75, 0.69, 0.34], "O81": [6.63, 6.41, 0.06], "O82": [4.5, 4.07, 3.35], "O83": [7.11, 6.02, 4.21], "O84": [11.06, 3.02, 0.91], "O85": [7.36, 2.37, 10.06], "O86": [0.24, 6.95, 7.19], "O87": [5.2, 3.7, 0.49], "O88": [6.73, 9.67, 0.01], "O89": [1.15, 6.62, 0.94], "O90": [3.41, 9.48, 4.81], "O91": [10.41, 3.51, 3.92], "O92": [3.61, 9.33, -1.38], "O93": [6.29, -0.03, 4.3], "O94": [11.18, 3.22, 10.17], "O95": [3.25, 7.37, 8.6], "O96": [12.62, 5.98, 11.01], "O97": [12.51, -1.95, 6.03], "O98": [9.59, 9.13, 5.15], "O99": [1.11, 3.88, 2.87], "O100": [6.24, 9.04, 6.2], "O101": [10.73, 3.74, 7.1], "O102": [12.7, 9.93, 2.89], "O103": [10.87, 6.38, 4.28], "O104": [3.54, 0.73, 5.07], "Si105": [1.89, 8.21, 2.51]}}, "gap_in_hse06_ev": 4.82, "gap_in_r2scan_ev": 3.8, "levels": [{"charges": "+1/0", "above_valence_edge_in_hse06_ev": 4.01, "below_conduction_edge_in_hse06_ev": 0.81, "above_valence_edge_in_r2scan_ev": 3.3, "notes_on_hse06": ["Here a carrier lies mainly on the film's atoms beyond the defect's first neighbours at charge 0, in a trap that the film has anyway or that the defect made."]}, {"charges": "0/−1", "above_valence_edge_in_hse06_ev": 4.07, "below_conduction_edge_in_hse06_ev": 0.75, "above_valence_edge_in_r2scan_ev": 3.62, "notes_on_hse06": ["Here a carrier lies mainly on the film's atoms beyond the defect's first neighbours at charge 0, in a trap that the film has anyway or that the defect made."]}], "vertical_levels": [{"from_charge": "−1", "to_charge": "0", "above_valence_edge_in_hse06_ev": 2.12, "below_conduction_edge_in_hse06_ev": 2.7}], "states_in_hse06": [{"charge": "+1", "unpaired_electrons": 0, "lowest_of_the_charges_tried_at_fermi_levels": "below 4.01 eV", "formation_energy_in_r2scan_ev": -1.76, "correction_included_in_hse06_ev": -0.1, "bonds_of_the_added_Si": "O at 1.62, O at 1.64, O at 1.65, O at 1.65 Å", "unpaired_electrons_tried_in_either_method": [0], "starts": {"HSE06": 1, "r²SCAN": 13}, "largest_force_ev_per_angstrom": 0.019, "relaxed_positions_of_atoms_that_moved_over_0.15_angstrom": {"La1": [11.9, 5.0, 2.53], "La3": [0.92, 1.46, 1.12], "La4": [11.74, 8.35, 10.04], "La6": [9.49, 4.75, 5.63], "La7": [5.36, 7.68, 4.41], "La8": [2.24, 6.69, 10.9], "La9": [5.48, 7.88, 13.11], "La10": [8.63, 6.88, 8.76], "La11": [2.34, 8.55, 6.84], "La15": [5.92, 4.06, 5.26], "La16": [12.47, 4.79, 8.42], "La17": [10.61, 10.84, 4.15], "La18": [6.81, 5.17, 1.93], "La20": [12.18, 2.38, 5.33], "La21": [7.67, 1.85, 12.22], "La24": [4.62, 1.46, 3.21], "La25": [5.72, 1.46, 9.07], "La28": [11.52, 9.83, 0.94], "La29": [1.89, 10.83, 3.83], "La31": [6.48, 4.87, 10.78], "La32": [4.29, 11.5, -0.32], "La33": [5.29, 8.58, 9.15], "La34": [8.13, 8.25, 0.3], "La37": [2.53, 2.82, 10.37], "La38": [10.42, 5.02, 11.54], "La40": [11.74, 7.66, 5.76], "La41": [2.44, 5.18, 4.48], "O45": [5.83, 0.61, 1.41], "O46": [4.68, 2.77, 6.98], "O48": [3.89, 12.71, 10.48], "O49": [3.91, 10.18, 7.98], "O50": [10.24, 9.57, 8.53], "O53": [9.01, 6.41, 1.49], "O54": [0.92, 9.9, 8.13], "O55": [4.45, 6.2, 11.91], "O56": [6.8, 0.07, 10.75], "O57": [13.75, 3.58, 6.62], "O59": [12.4, 0.41, 3.75], "O60": [8.85, 4.83, 9.79], "O61": [3.41, 8.62, 14.27], "O62": [2.94, 0.53, 1.79], "O63": [1.19, 6.74, 3.06], "O64": [9.08, 3.58, 13.0], "O65": [13.53, 8.82, 11.57], "O66": [10.34, 6.34, 7.24], "O67": [0.75, 0.67, 5.73], "O68": [2.21, 4.35, 12.17], "O70": [4.52, 6.35, 2.4], "O71": [4.35, 5.88, 5.74], "O73": [9.48, 9.57, 2.26], "O74": [2.16, 3.94, 8.45], "O75": [9.78, 7.19, 10.7], "O77": [0.06, 11.88, -0.7], "O78": [4.6, 3.64, 9.86], "O81": [6.43, 6.61, 0.05], "O82": [4.14, 3.7, 3.7], "O83": [7.25, 5.95, 4.38], "O84": [11.28, 2.76, 1.05], "O85": [7.31, 2.67, 10.02], "O86": [1.12, 6.55, 6.21], "O88": [6.43, 9.87, 0.06], "O89": [0.44, 7.42, 0.68], "O90": [3.57, 9.28, 4.98], "O92": [3.55, 9.53, -1.27], "O95": [3.3, 7.2, 8.72], "O96": [12.48, 6.09, 10.56], "O97": [12.89, -2.22, 6.43], "O98": [9.72, 8.97, 5.3], "O99": [1.12, 3.66, 2.67], "O100": [6.46, 9.03, 6.02], "O101": [10.89, 3.43, 7.04], "O102": [12.39, 9.17, 3.46], "O103": [10.66, 6.27, 4.19], "O104": [3.44, 0.41, 5.01], "Si105": [1.13, 8.03, 2.04]}}, {"charge": "0", "unpaired_electrons": 1, "carriers": "some trapped elsewhere in the film", "lowest_of_the_charges_tried_at_fermi_levels": "above 4.01 eV and below 4.07 eV", "formation_energy_in_r2scan_ev": 1.54, "bonds_of_the_added_Si": "O at 1.62, O at 1.64, O at 1.64, O at 1.65 Å", "atoms_with_most_spin": [{"atom": "La3", "spin": 0.23, "from_the_added_atom_angstrom": 5.4, "bonds": "O at 2.25, O at 2.35, O at 2.41, O at 2.52, O at 2.77, La at 3.56 Å"}, {"atom": "La36", "spin": 0.21, "from_the_added_atom_angstrom": 4.1, "bonds": "O at 2.30, O at 2.40, O at 2.44, O at 2.44, O at 2.80, O at 2.92 Å"}, {"atom": "La37", "spin": 0.12, "from_the_added_atom_angstrom": 6.4, "bonds": "O at 2.29, O at 2.30, O at 2.44, O at 2.47, O at 2.59, La at 3.56 Å"}], "other_minima": [{"uncorrected_energy_over_this_in_hse06_ev": 0.61, "unpaired_electrons": 1, "carriers": "on or beside the defect"}], "unpaired_electrons_tried_in_either_method": [1], "starts": {"HSE06": 3, "r²SCAN": 24}, "largest_force_ev_per_angstrom": 0.022, "relaxed_positions_of_atoms_that_moved_over_0.15_angstrom": {"La1": [11.94, 5.0, 2.52], "La3": [0.95, 1.39, 1.17], "La4": [11.74, 8.36, 10.02], "La7": [5.37, 7.65, 4.39], "La8": [2.24, 6.65, 10.88], "La9": [5.47, 7.86, 13.1], "La10": [8.63, 6.92, 8.73], "La11": [2.32, 8.55, 6.81], "La15": [5.93, 4.04, 5.23], "La16": [12.52, 4.78, 8.44], "La17": [10.62, 10.86, 4.15], "La18": [6.84, 5.19, 1.9], "La20": [12.23, 2.41, 5.37], "La21": [7.68, 1.87, 12.23], "La24": [4.49, 1.41, 3.18], "La25": [5.77, 1.48, 9.04], "La28": [11.52, 9.8, 0.92], "La29": [1.97, 10.7, 3.67], "La30": [7.31, 11.01, 2.14], "La31": [6.52, 4.89, 10.75], "La32": [4.29, 11.52, -0.37], "La33": [5.26, 8.55, 9.14], "La34": [8.12, 8.29, 0.28], "La36": [3.28, 4.68, 1.11], "La37": [2.61, 2.78, 10.47], "La38": [10.43, 5.05, 11.52], "La39": [9.39, 2.75, 8.75], "La40": [11.71, 7.66, 5.74], "La41": [2.48, 5.17, 4.43], "O42": [13.67, 0.99, 10.0], "O45": [5.78, 0.64, 1.4], "O46": [4.71, 2.78, 6.98], "O48": [3.96, 12.62, 10.27], "O49": [3.89, 10.12, 7.93], "O50": [10.21, 9.53, 8.52], "O52": [7.3, 3.01, 3.62], "O53": [9.01, 6.46, 1.45], "O54": [0.91, 9.91, 8.1], "O55": [4.48, 6.2, 11.85], "O56": [6.84, 0.1, 10.75], "O57": [13.84, 3.6, 6.65], "O59": [12.44, 0.41, 3.88], "O60": [8.89, 4.86, 9.76], "O61": [3.4, 8.56, 14.28], "O62": [2.87, 0.15, 1.94], "O63": [1.14, 6.71, 3.03], "O64": [9.16, 3.59, 13.0], "O65": [13.51, 8.8, 11.54], "O66": [10.25, 6.38, 7.16], "O67": [0.66, 0.84, 5.95], "O68": [2.14, 4.51, 12.12], "O70": [4.53, 6.32, 2.39], "O71": [4.36, 5.85, 5.72], "O73": [9.47, 9.6, 2.24], "O74": [2.18, 3.91, 8.52], "O75": [9.77, 7.22, 10.69], "O77": [0.12, 11.83, -0.67], "O78": [4.64, 3.63, 9.88], "O81": [6.44, 6.65, 0.02], "O82": [4.17, 3.66, 3.69], "O83": [7.26, 5.97, 4.38], "O84": [11.37, 2.7, 1.06], "O85": [7.36, 2.69, 10.02], "O86": [1.1, 6.55, 6.19], "O87": [5.36, 3.91, 0.52], "O88": [6.4, 9.91, 0.05], "O89": [0.4, 7.44, 0.65], "O90": [3.58, 9.23, 4.93], "O91": [10.55, 3.44, 3.96], "O92": [3.54, 9.54, -1.29], "O95": [3.28, 7.17, 8.68], "O96": [12.46, 6.11, 10.51], "O97": [12.85, -2.2, 6.39], "O98": [9.72, 9.0, 5.28], "O99": [1.18, 3.69, 2.68], "O100": [6.47, 9.05, 5.96], "O101": [10.92, 3.5, 7.04], "O102": [12.38, 9.17, 3.43], "O103": [10.63, 6.28, 4.15], "O104": [3.37, 0.37, 5.03], "Si105": [1.09, 8.0, 2.02]}}, {"charge": "−1", "unpaired_electrons": 0, "carriers": "on or beside the defect", "lowest_of_the_charges_tried_at_fermi_levels": "above 4.07 eV", "formation_energy_in_r2scan_ev": 5.16, "correction_included_in_hse06_ev": 0.2, "bonds_of_the_added_Si": "O at 1.70, O at 1.71, O at 1.72, La at 3.45 Å", "other_minima": [{"uncorrected_energy_over_this_in_hse06_ev": 0.2, "unpaired_electrons": 2, "carriers": "some trapped elsewhere in the film"}], "unpaired_electrons_tried_in_either_method": [0, 2], "starts": {"HSE06": 2, "r²SCAN": 38}, "largest_force_ev_per_angstrom": 0.022, "relaxed_positions_of_atoms_that_moved_over_0.15_angstrom": {"La1": [12.11, 4.97, 2.57], "La2": [-0.47, 11.38, 6.71], "La3": [1.23, 0.77, 0.91], "La4": [11.05, 8.28, 9.69], "La5": [2.82, 1.9, 7.0], "La6": [9.57, 4.67, 5.43], "La7": [5.0, 7.96, 3.83], "La8": [1.75, 7.19, 10.54], "La9": [4.38, 7.25, 13.0], "La10": [8.36, 6.28, 8.58], "La11": [2.76, 8.53, 6.72], "La12": [8.34, 1.18, 5.63], "La13": [11.7, 1.64, 11.19], "La14": [8.17, 9.07, 6.49], "La15": [6.25, 4.7, 5.34], "La16": [12.38, 5.0, 8.46], "La17": [10.97, 10.93, 4.06], "La19": [8.81, 7.51, 3.32], "La20": [12.36, 2.43, 5.5], "La21": [7.91, 1.42, 12.29], "La22": [9.49, 2.47, 2.26], "La23": [8.58, 10.91, 9.42], "La24": [4.92, 1.56, 3.29], "La25": [5.34, 0.85, 9.84], "La26": [5.27, 11.11, 6.05], "La27": [4.07, 5.37, 8.08], "La28": [10.45, 10.49, 0.33], "La29": [2.15, 11.19, 3.93], "La30": [7.29, 10.8, 2.66], "La31": [6.17, 4.51, 10.89], "La32": [4.21, 10.79, 0.3], "La33": [5.45, 8.57, 9.38], "La34": [7.41, 8.18, -0.01], "La35": [2.08, 11.06, 9.66], "La36": [3.24, 4.09, 1.51], "La37": [2.53, 3.28, 10.64], "La38": [10.32, 5.01, 11.69], "La40": [11.78, 7.8, 5.72], "La41": [2.74, 5.13, 4.81], "O42": [13.86, 1.45, 10.09], "O43": [9.71, 9.68, 11.12], "O45": [6.03, 0.3, 1.5], "O46": [4.33, 3.8, 6.38], "O47": [10.56, 0.63, 6.06], "O48": [3.7, 12.09, 11.21], "O49": [4.12, 12.06, 7.95], "O50": [10.17, 9.79, 7.97], "O51": [6.88, 9.3, 4.43], "O52": [7.95, 3.56, 3.76], "O53": [8.46, 6.45, 1.2], "O54": [1.29, 10.08, 7.72], "O55": [3.82, 5.13, 11.88], "O56": [6.41, -1.14, 10.82], "O57": [13.78, 3.68, 7.02], "O58": [7.58, 11.39, 6.98], "O59": [12.68, 0.6, 3.88], "O60": [8.36, 4.35, 9.98], "O61": [3.18, 9.19, 14.16], "O62": [3.19, 0.41, 2.17], "O63": [1.34, 6.72, 5.95], "O65": [12.79, 9.16, 11.23], "O66": [8.09, 6.45, 6.19], "O67": [1.17, 0.78, 5.85], "O68": [2.33, 2.81, 12.91], "O69": [7.74, 8.56, 8.77], "O70": [3.6, 6.27, 2.59], "O71": [4.41, 6.56, 5.72], "O72": [7.95, 3.3, 6.7], "O73": [8.8, 9.29, 1.71], "O74": [2.09, 4.89, 9.12], "O75": [9.37, 6.92, 10.65], "O76": [10.48, 0.65, 9.49], "O77": [-0.23, 12.12, -1.08], "O78": [4.56, 3.18, 9.62], "O79": [5.98, 6.14, 9.15], "O80": [9.24, 0.83, 0.37], "O81": [5.72, 6.38, 0.07], "O82": [4.86, 3.87, 3.44], "O83": [6.74, 6.37, 3.61], "O84": [10.99, 3.86, 0.78], "O85": [7.65, 1.37, 9.98], "O86": [-1.57, 6.67, 6.91], "O87": [5.23, 3.23, 0.44], "O88": [5.53, 9.11, 1.45], "O89": [0.88, 7.43, 0.6], "O90": [3.69, 9.67, 4.85], "O91": [10.9, 3.43, 3.83], "O92": [3.25, 9.02, -1.09], "O93": [6.49, 0.42, 4.51], "O94": [11.12, 3.55, 9.98], "O95": [3.25, 7.54, 8.77], "O96": [12.12, 6.36, 10.61], "O98": [9.86, 8.99, 4.89], "O99": [1.41, 4.13, 3.14], "O100": [5.05, 9.22, 7.31], "O101": [10.86, 3.67, 7.01], "O102": [12.09, 9.93, 2.06], "O103": [10.72, 6.27, 4.07], "O104": [3.79, 0.74, 5.13], "Si105": [0.76, 8.67, 1.78]}}]}